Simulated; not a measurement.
{"formula": "Li4Pt", "space_group": "I4/m", "property": "Bader charges", "method": {"name": "r²SCAN, with Bader's analysis of the density", "program": "our DFT code", "known_error": "In our tests on over 100 crystals, our DFT code's and VASP's mean charges of an element differed by 0.01 e in the median, and by about 0.3 e at most, in perchlorates, where our DFT code's match a calculation with all the electrons."}, "notes": ["A Bader charge is not an oxidation state: in a salt it's usually smaller, and in an alloy it also counts how the atoms share the space.", "Our own script averages the atoms' charges, and gives any maximum of the density on a bond between two like atoms of a non-metal or metalloid to those atoms.", "Electrons between the atoms, as in an electride, count as an atom's unless the density has a maximum there.", "The values leave out spin–orbit coupling."], "structure": {"cell": {"a": 6.003, "c": 4.048}, "sites": [["Li", "8h", 0.2167, 0.3883, 0], ["Pt", "2a", 0, 0, 0]], "relaxed_in": "r²SCAN", "starting_structure": "a calculated one from the Alexandria database"}, "values": {"mean_charges_e": {"Li": 0.84, "Pt": -3.36}, "mean_basin_volumes_Å3": {"Li": 3.8, "Pt": 58.0}}, "ground_state": {"method": "r²SCAN", "program": "our DFT code", "energy_above_hull_meV_per_atom": 12, "magnetic_order": "none"}, "run_times": {"this_property": ["Our DFT code, r²SCAN single point with Bader charges (5 atoms, 1,215 k-points): 4 s on 4 vCPUs (AMD EPYC)."]}}